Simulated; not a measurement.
{"formula": "GaGeSe", "space_group": "R-3m", "property": "refractive index and optical absorption", "method": {"name": "r²SCAN+rVV10 by independent particles, moved to HSE06's gap, without excitons, local fields, phonons or spin–orbit coupling", "program": "dft", "known_error": "In our tests on 54 crystals with direct gaps over 1.2 eV, it missed the refractive index measured below the gap by 3% on average, while Abbe numbers were about a quarter too high, and absorption near the edge was often only half the measured."}, "notes": ["Local fields would lower the index and the absorption most for light polarised perpendicular to its layers. In our tests on four layered semiconductors, that index less the one within the layers was 0.2 to 0.6 too high, so a large birefringence may be half the real one, and a small one many times too small or of the wrong sign.", "The onsets share the error of HSE06's gap. In our tests on 150 semiconductors to which it gave 1 to 4 eV, HSE06 missed the measured gap by 0.3 eV on average, and was up to about 1 eV too narrow in ionic ones.", "Coordinates of k are in the reciprocal axes of the conventional cell."], "caution": "Some of these results are doubtful; see the notes after them.", "values": {"refractive_index_at_long_wavelengths": 3.02, "electronic_permittivity": 9.14, "refractive_index_at_589_nm": 3.32, "refractive_index_at_589_nm_by_polarisation": {"across c": 3.33, "along c": 3.31}, "birefringence_at_long_wavelengths": 0.078, "birefringence_at_589_nm": 0.02, "abbe_number": null, "onset_of_direct_absorption_at_1_per_μm_eV": 1.15, "onset_above_band_gap_eV": 0.12, "onset_of_direct_absorption_at_10_per_μm_eV": 2.71, "direct_absorption_at_589_nm_per_μm": 2.7, "efficiency_of_an_ideal_solar_cell_0.5_μm_thick_by_direct_absorption_percent": 26.5}, "structure": {"cell": {"a": 3.865, "c": 33.489}, "sites": [["Ga", "6c", 0, 0, 0.2519], ["Ge", "6c", 0, 0, 0.1796], ["Se", "6c", 0, 0, 0.382]], "relaxed_in": "r²SCAN+rVV10", "starting_structure": "a calculated one, made by putting other elements into a structure from the Materials Project or the Crystallography Open Database and relaxing it with the learned potential PET-OMat"}, "ground_state": {"method": "r²SCAN+rVV10", "program": "dft", "energy_above_hull_meV_per_atom": 8, "magnetic_order": "none"}, "notes_on_the_results": {"notes": ["Every transition is moved up by 0.38 eV, which makes the least direct gap 1.02 eV, as in HSE06. That is also its band gap.", "The transition across r²SCAN+rVV10's least direct gap, at the zone-boundary point k = (0, 0, 1.5), is allowed: its Kane energy 2|p|²/m is 2.96 eV, as a mean over polarisations (0.00 across c and 8.9 along c). Another strong transition lies only 0.13 eV higher, and isn't counted.", "Some polarisation reaches 1 per μm at 1.04 eV, and at 2.12 eV all of them do, a spread of 1.08 eV. By axis, it is first reached at 2.12 eV across c and 1.04 eV along c.", "Up to 8 eV, the mean ε₂, smoothed, has a peak of 19 at 5.0 eV.", "Light of 589 nm lies above the direct gap, so the index there is the real part of a complex one, which we haven't tested and which can change fast with the wavelength. The mean index rises by 0.3645 from 656 to 486 nm, for an Abbe number of 6.4, which doesn't count, since the crystal absorbs at or near those wavelengths.", "Sunlight (AM1.5G) offers 46.9 mA/cm² above the band gap of 1.02 eV, of which a film 500 nm thick on a mirror, with no reflection at its front, absorbs 39.5. With only the radiative loss of a perfect absorber with that gap, a film's efficiency would be 26.5%.", "The remaining notes are on the crystal's structure and ground state.", "At its size, the gap in r²SCAN+rVV10 is typically 20 to 40% too narrow, by our tests, and can be under half the real one."]}, "run_times": {"this_property": ["HSE06 single point with band energies (6 atoms, 98 k-points, bands at 2 k-points): 23 s on 16 vCPUs (AMD EPYC).", "r²SCAN+rVV10 single point with independent-particle optics, 2 runs (6 atoms, 338 k-points): 17 s (1 k-point for the optics, 10 empty bands) and 3.9 min (28 empty bands) on 4 vCPUs (AMD EPYC).", "Together these used 23 vCPU-minutes."]}}